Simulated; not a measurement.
{"formula": "Ac4RhO7", "space_group": "C2/m", "property": "relaxed structure and formation energy", "method": {"name": "r²SCAN", "program": "dft", "known_error": "On oxides and halides in our tests, it missed measured formation enthalpies by 0.07 eV per atom and volumes by 1% on average."}, "notes": ["A learned potential took the relaxation's first steps, and DFT finished it. No distortion of lower symmetry was looked for, except any that an order of spins or orbitals brings, so the crystal may be unstable against one.", "The values with spin–orbit coupling rest on a further run, with no atom moved and the spins started along c. All the others leave it out.", "The hull is built from a list of measured and predicted phases of these elements, in the same method. Most of those were relaxed by a learned potential and then loosely by DFT, which in a few left the potential's cell as it was.", "In our tests the cohesive energies of 22 transition metals missed by 0.4 eV per atom on average, and a compound carries its elements' errors in proportion.", "The states at the Fermi level are averaged over about 0.1 eV.", "A label such as Ac1 counts that element's sites, in the structure's order.", "The formation energy is relative to fcc Rh, fcc Ac and O₂ molecules.", "Our list of phases has no other structure of this formula, so none was compared.", "Actinium has no stable isotope, so this crystal is radioactive.", "Without a U, r²SCAN can turn an insulating oxide or halide with moments into a metal.", "The magnetic orders were compared without spin–orbit coupling, which is strong on Rh, and can change which is lowest.", "r²SCAN can give a metal moments that are too large, or that the real one lacks, and can choose the wrong order."], "caution": "Some of these results are doubtful; see the notes after them.", "values": {"formation_energy_eV_per_atom": -3.125, "energy_above_hull_meV_per_atom": 29, "cohesive_energy_eV_per_atom": 6.41, "band_gap_eV": 0.0, "states_at_fermi_level_per_eV_per_atom": 0.14, "unenhanced_sommerfeld_coefficient_mJ_per_K2_per_mol_of_atoms": 0.32, "density_g_per_cm3": 9.15, "volume_Å3_per_atom": 16.99, "magnetic_order": "ferromagnetic", "kind_of_order_is_decided_in_this_method": false, "net_moment_μB_per_formula_unit": 1.0, "formation_energy_with_spin_orbit_eV_per_atom": -3.122, "band_gap_with_spin_orbit_eV": 0.0, "states_at_fermi_level_with_spin_orbit_per_eV_per_atom": 0.15, "dimensions_of_bonding": 3, "is_polar": false, "nearest_neighbours_Å": {"Rh–O": 2.03, "Ac–O": 2.38}, "neighbours": {"Rh": "4 O (2 at 2.03 and 2 at 2.05 Å) and 4 Ac at 3.37 Å [RhO₄ square]", "Ac1": "7 O at 2.38 to 2.80 Å and 2 Rh at 3.37 Å [1 more O at 3.58 Å]", "Ac2": "8 O at 2.46 to 3.04 Å [AcO₈ cube]", "O1": "2 Rh at 2.03 Å (180° apart) and 4 Ac (2 at 2.68 and 2 at 3.04 Å)", "O2": "1 Rh at 2.05 Å and 5 Ac (1 at 2.70, 2 at 2.80 and 2 at 2.89 Å)", "O3": "4 Ac (1 at 2.38, 2 at 2.46 and 1 at 2.60 Å)", "O4": "4 Ac (2 at 2.42, 1 at 2.53 and 1 at 2.63 Å)"}, "shortest_distances_of_other_pairs_Å": {"Ac–Ac": 3.7}, "lowest_mixture_of_other_formulas": [{"formula": "Ac2O3", "space_group": "P-3m1", "share_of_atoms": 0.694, "formation_energy_eV_per_atom": -3.6, "structure_is_from": "the Materials Project"}, {"formula": "AcRhO3", "space_group": "Pnma", "share_of_atoms": 0.278, "formation_energy_eV_per_atom": -2.356, "structure_is_by_analogy": true}, {"formula": "Rh", "share_of_atoms": 0.028}], "energy_above_that_mixture_meV_per_atom": 29}, "structure": {"cell": {"a": 14.067, "b": 4.069, "c": 9.717, "beta": 132.85}, "sites": [["Rh", "2a", 0, 0, 0], ["Ac", "4i", 0.2531, 0, 0.8441], ["Ac", "4i", 0.4171, 0, 0.6179], ["O", "2b", 0, 0.5, 0], ["O", "4i", 0.0869, 0, 0.8954], ["O", "4i", 0.2068, 0, 0.5591], ["O", "4i", 0.3719, 0, 0.3073]], "relaxed_in": "r²SCAN", "before_relaxation": {"source": "a guess, made by putting other elements into another crystal's structure, and relaxing or resizing it with learned potentials", "space_group": "C2/m", "cell": {"a": 13.708, "b": 4.09, "c": 9.567, "beta": 132.53}, "sites": [["Rh", "2a", 0, 0, 0], ["Ac", "4i", 0.2552, 0, 0.8424], ["Ac", "4i", 0.4214, 0, 0.627], ["O", "2b", 0, 0.5, 0], ["O", "4i", 0.0899, 0, 0.8943], ["O", "4i", 0.201, 0, 0.5506], ["O", "4i", 0.3704, 0, 0.3085]]}}, "notes_on_the_results": {"notes": ["Another state ties with parallel spins, which are shown by convention.", "Through its 4 O, Rh shares edges with 8 Ac, and corners with 2 Rh (Rh–O–Rh 180°) and 2 Ac. Through its 7 O, Ac1 shares a face with 1 Ac, edges with 2 Rh and 9 Ac, and corners with 1 Rh and 3 Ac. Through its 8 O, Ac2 shares a face with 1 Ac, edges with 2 Rh and 10 Ac, and corners with 3 Ac.", "The relaxed crystal is itself among the listed phases, one built by analogy with a form of Ac₄CuO₇.", "The magnetic order is undecided, since the lowest states are too close to rank with confidence."]}, "run_times": {"relaxation_and_ground_state": ["The learned potential PET-MAD, first guess at the structure, which DFT may not use (12 atoms): 11 s on 4 vCPUs (Intel Xeon).", "r²SCAN single point, 2 runs (12 atoms): 43 s (160 k-points, light settings) and 56 s (48 k-points, spin-polarised) on 4 vCPUs (Intel Xeon).", "r²SCAN single point, 12 runs (spin-polarised): from 14 s (24 atoms, 80 k-points, light settings) to 16 min (48 atoms, 144 k-points) on 16 vCPUs, summing to 24 min.", "r²SCAN relaxation, 2 runs (spin-polarised): 3.4 min (48 atoms, 24 k-points, 7 steps) and 6.5 min (12 atoms, 192 k-points, 13 steps) on 16 vCPUs.", "r²SCAN single point with band energies, 3 runs (12 atoms, 576 k-points, spin-polarised): from 41 s (bands at 57 k-points) to 53 s (bands at 309 k-points) on 16 vCPUs (AMD EPYC), summing to 2.3 min.", "r²SCAN single point with density of states (12 atoms, 108 k-points, 864-point k-mesh for the density of states, spin-polarised): 67 s on 16 vCPUs (Intel Xeon).", "r²SCAN+SOC single point with density of states (12 atoms, 108 k-points, 864-point k-mesh for the density of states): 7.2 min on 16 vCPUs (Intel Xeon).", "Together these used 12 vCPU-hours."]}}